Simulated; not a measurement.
{"formula": "Sc6MnAl2", "space_group": "P-62m", "property": "plasma frequency and Fermi velocity", "method": {"name": "r²SCAN", "program": "The DFT code and BoltzTraP2 26.3.1", "known_error": "In our tests on 28 metals, its plasma frequencies missed the measured ones by 13% in the median and were mostly too high, most of all in the magnets Fe and FeSn, at 1.7 and 2.6 times the measured."}, "notes": ["BoltzTraP2 interpolated the bands from 100 irreducible k-points. The sums over the Fermi surface are at 300 K, without spin–orbit coupling. The plasma frequency is Drude's, unscreened. All electrons are taken to have one mean free path λ, which isn't calculated. Correlations that make electrons heavier are left out.", "These are the figures of the magnetic order that is given, and can change much with that order.", "The remaining notes are on the crystal's structure and ground state.", "r²SCAN can give a metal moments that are too large, or that the real one lacks, and can choose the wrong order."], "values": {"plasma_frequency_eV": 2.43, "rms_fermi_velocity_1e5_m_per_s": 2.3, "resistivity_times_mean_free_path_1e-16_ohm_m2": 23.5, "lowest_plasma_frequency_eV": 1.32, "highest_plasma_frequency_eV": 3.77, "resistivity_times_mean_free_path_along_best_axis_1e-16_ohm_m2": 11.3, "resistivity_times_mean_free_path_along_worst_axis_1e-16_ohm_m2": 50.5, "spin_polarisation_of_current_percent": -16}, "structure": {"cell": {"a": 8.118, "c": 3.419}, "sites": [["Sc", "3f", 0.385, 0, 0], ["Sc", "3g", 0.7307, 0, 0.5], ["Mn", "1a", 0, 0, 0], ["Al", "2d", "1/3", "2/3", 0.5]], "relaxed_in": "r²SCAN", "starting_structure": "a calculated one from the Alexandria database"}, "ground_state": {"method": "r²SCAN", "program": "dft", "energy_above_hull_meV_per_atom": 57, "magnetic_order": "ferromagnetic"}, "notes_on_the_results": {"notes": ["The plasma frequency is 1.32 eV in the ab plane and 3.77 along c, with a root mean square of 2.43.", "The resistivity times λ is 50.5 × 10⁻¹⁶ Ω m² in the ab plane and 11.3 along c, with a harmonic mean of 23.5.", "The mean plasma frequency is 1.58 eV for the majority spin and 1.85 eV for the minority spin, which add in squares. In these sums the two spins have 0.39 and 0.54 states per eV and atom, with root-mean-square velocities of 2.31 and 2.29 × 10⁵ m/s. With one relaxation time, the current's spin polarisation is 16%, in favour of the minority spin."]}, "run_times": {"this_property": ["r²SCAN single point with band energies, 3 runs (9 atoms, 540 k-points, spin-polarised): from 22 s (bands at 56 k-points) to 49 s (bands at 320 k-points) on 16 vCPUs (AMD EPYC), summing to 1.7 min.", "BoltzTraP2, band interpolation and Boltzmann transport, 2 runs (9 atoms, 16 bands): 4 s (56 irreducible k-points) and 4 s (100 irreducible k-points) on 4 vCPUs (AMD EPYC).", "Together these used 28 vCPU-minutes."]}}